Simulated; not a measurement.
{"formula": "RhSe2", "space_group": "Pnnm", "property": "optical response and colour of a metal", "method": {"name": "r²SCAN", "program": "dft", "known_error": "In our tests on 21 metals, its reflectance near 633 nm missed the measured one by 4 percentage points in the median, but by 19 to 28 in copper, TiN and AuAl₂, and in an earlier test by 38 in VN."}, "notes": ["The spectrum is that of independent particles, without local fields or spin–orbit coupling. The free electrons' damping isn't calculated, but taken as 0.1 eV. The transitions between bands are smeared by 0.1 eV, and their lifetimes, which would smooth peaks and dips, are left out.", "A reflectance is a flat surface's at normal incidence, and the colour is that of its mirror reflection in daylight. They and ε are means over polarisations. The film is free-standing and has that mean ε, and the sunlight is AM1.5G. The sphere is far smaller than the wavelength, and a value for a range is a mean over photon energy.", "The lowest plasmon is taken as the first energy at which ε₁ rises through zero with an ε₂ under 2, or under 5 if that zero is sharp. The strongest peak of energy loss can lie far higher. Over 8 eV ε₁ often grazes zero, so the plasmon can be many eV wide, and another zero could have counted. Its energy hasn't been tested against measurement."], "caution": "The crystal's structure or ground state is in some doubt; see the notes after the results.", "structure": {"cell": {"a": 5.047, "b": 6.004, "c": 3.818}, "sites": [["Rh", "2a", 0, 0, 0], ["Se", "4g", 0.2131, 0.3746, 0]], "relaxed_in": "r²SCAN", "starting_structure": "a guess, made by putting other elements into another crystal's structure, and relaxing or resizing it with learned potentials"}, "values": {"unscreened_plasma_energy_of_free_electrons_eV": 4.17, "least_unscreened_plasma_energy_over_polarisations_eV": 3.85, "polarisation_of_plasmon_and_onset": "along a", "lowest_plasmon_eV": 20.83, "interband_onset_eV": null, "reflectance_percent": {"450 nm": 47, "550 nm": 43, "633 nm": 41, "650 nm": 39}, "permittivity_at_633_nm": {"ε1": 13, "ε2": 12}, "interband_ε2": {"0.5 eV": 34, "0.75 eV": 28, "1 eV": 14, "1.25 eV": 6.9, "1.5 eV": 6.7, "2 eV": 12, "3 eV": 20, "5 eV": 5.8}, "colour_CIELAB": {"L*": 72, "a*": 0, "b*": -4, "C*": 4}, "sunlight_absorbed_by_an_opaque_piece_percent": 52, "daylight_through_a_10_nm_film_percent": 28, "width_of_hyperbolic_range_eV": 0.0, "absorption_of_a_small_sphere_in_water_um2_per_um3": {"400 to 700 nm": 9.2, "700 to 1350 nm": 9.5}, "mean_interband_ε2_from_800_to_2500_nm": 17}, "ground_state": {"method": "r²SCAN", "program": "dft", "energy_above_hull_meV_per_atom": 66, "magnetic_order": "none"}, "notes_on_the_results": {"notes": ["The free electrons' plasma energy is 4.17 eV (4.4 along a, 4.3 along b and 3.9 along c). The plasmon is given for light polarised along a, where the crystal conducts best. That polarisation's ε₁ first rises through zero at 1.24 eV, but with an ε₂ of 9.3 that is too damped to count as a plasmon. The lowest zero that is sharp, or has little loss, is the plasmon at 20.83 eV.", "Up to 8 eV, the mean ε₂ of the transitions between bands has a local peak of 21 at 3.2 eV. For light polarised along a, the ε₂ of the transitions between bands is already over 1 at 0.3 eV, the lowest energy that is looked at, so no onset is given. A clear window, in which it stays under 1 just above the plasmon, is looked for only where the plasmon lies under 5 eV.", "At 633 nm, depending on the polarisation, it reflects 44% along a, 38% along b and 39% along c, a contrast of 6 points.", "Between 0.5 and 5 eV, a small sphere of it in water absorbs with its most prominent peak at 1.28 eV, where its cross-section for each volume is 17 μm² per μm³ and ε is −1.4 + 5.5i for the polarisation that absorbs most. By 5 eV that cross-section has risen further, to 91. The sphere's plasmon needs ε₁ near −3.5 and a small ε₂.", "From 6.41 eV to 7.56 eV, ε₁ is negative for one polarisation and positive for another, and that is the widest of several such stretches. But to count as hyperbolic it has to be larger in size than ε₂ in both, and no such range is 0.05 eV wide. Within that stretch it comes nearest at 6.54 eV, where ε is −0.58 + 3.8i along a, −0.75 + 3.2i along b and 0.58 + 2.4i along c.", "The remaining notes are on the crystal's structure and ground state.", "The crystal lies 66 meV per atom above another structure of this formula, one from the Materials Project in space group Pnma."]}, "run_times": {"this_property": ["r²SCAN single point with independent-particle optics (6 atoms, 480 k-points, 240-point k-mesh for the optics, 94 bands, k·p interpolation between the k-points): 2.0 min on 4 vCPUs (Intel Xeon)."]}}